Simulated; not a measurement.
{"formula": "ScNiP", "space_group": "P2_1/m", "property": "plasma frequency and Fermi velocity", "method": {"name": "r²SCAN", "program": "The DFT code and BoltzTraP2 26.3.1", "known_error": "In our tests on 28 metals, its plasma frequencies missed the measured ones by 13% in the median and were mostly too high, most of all in the magnets Fe and FeSn, at 1.7 and 2.6 times the measured."}, "notes": ["BoltzTraP2 interpolated the bands from 1691 irreducible k-points. The sums over the Fermi surface are at 300 K, without spin–orbit coupling. The plasma frequency is Drude's, unscreened. All electrons are taken to have one mean free path λ, which isn't calculated. Correlations that make electrons heavier are left out."], "caution": "Some of these results are doubtful; see the notes after them.", "values": {"plasma_frequency_eV": 1.33, "rms_fermi_velocity_1e5_m_per_s": 2.21, "resistivity_times_mean_free_path_1e-16_ohm_m2": 66.3, "lowest_plasma_frequency_eV": 0.96, "highest_plasma_frequency_eV": 1.64, "resistivity_times_mean_free_path_along_best_axis_1e-16_ohm_m2": 42.4, "resistivity_times_mean_free_path_along_worst_axis_1e-16_ohm_m2": 112}, "structure": {"cell": {"a": 6.235, "b": 3.739, "c": 10.663, "beta": 89.98}, "sites": [["Sc", "2e", 0.0187, 0.25, 0.1236], ["Sc", "2e", 0.1588, 0.25, 0.4226], ["Sc", "2e", 0.519, 0.25, 0.2051], ["Ni", "2e", 0.1444, 0.25, 0.7062], ["Ni", "2e", 0.5061, 0.25, 0.5888], ["Ni", "2e", 0.6435, 0.25, 0.9591], ["P", "2e", 0.2682, 0.25, 0.9232], ["P", "2e", 0.7331, 0.25, 0.4112], ["P", "2e", 0.7711, 0.25, 0.7491]], "relaxed_in": "r²SCAN", "starting_structure": "a calculated one from the Alexandria database"}, "ground_state": {"method": "r²SCAN", "program": "dft", "energy_above_hull_meV_per_atom": 10, "magnetic_order": "none"}, "notes_on_the_results": {"notes": ["The plasma frequency is 1.64 eV along b, 1.28 at 18° from the normal to the ab plane and 0.96 at 18° from a, with a root mean square of 1.33. On their own k-mesh, these sums have 0.19 states per eV and atom at the Fermi level.", "The resistivity times λ is 42.4 × 10⁻¹⁶ Ω m² along b, 78.6 at 7° from [10−1] and 112 at 23° from a, with a harmonic mean of 66.3.", "In this method it has few carriers, whose number rests on a slight overlap of the bands, so these figures are only rough.", "The remaining notes are on the crystal's structure and ground state.", "The crystal lies 10 meV per atom above another structure of this formula, one from the Materials Project in space group Pnma."]}, "run_times": {"this_property": ["r²SCAN single point with band energies, 8 runs (18 atoms, 180 k-points): from 16 s (bands at 95 k-points) to 91 s (bands at 846 k-points) on 16 vCPUs, summing to 5.0 min.", "BoltzTraP2, band interpolation and Boltzmann transport, 4 runs (18 atoms, 7 bands): from 4 s (95 irreducible k-points) to 18 s (1,691 irreducible k-points) on 4 vCPUs (AMD EPYC), summing to 31 s.", "Together these used 82 vCPU-minutes."]}}